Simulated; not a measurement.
{"formula": "MnGa", "space_group": "I4/mmm", "property": "Bader charges", "method": {"name": "r²SCAN, with Bader's analysis of the density", "program": "our DFT code", "known_error": "In our tests on over 100 crystals, our DFT code's and VASP's mean charges of an element differed by 0.01 e in the median, and by about 0.3 e at most, in perchlorates, where our DFT code's match a calculation with all the electrons."}, "notes": ["A Bader charge is not an oxidation state: in a salt it's usually smaller, and in an alloy it also counts how the atoms share the space.", "Our own script averages the atoms' charges, and gives any maximum of the density on a bond between two like atoms of a non-metal or metalloid to those atoms.", "Electrons between the atoms, as in an electride, count as an atom's unless the density has a maximum there.", "The remaining notes are on the crystal's structure and ground state.", "r²SCAN can give a metal moments that are too large, or that the real one lacks, and can choose the wrong order.", "r²SCAN's large moments on Mn made several metals' volumes over 5% too large in our tests."], "caution": "The crystal's structure or ground state is in some doubt; see the notes after the results.", "values": {"mean_charges_e": {"Mn": 0.2, "Ga": -0.2}, "mean_basin_volumes_Å3": {"Mn": 13.6, "Ga": 18.0}}, "structure": {"cell": {"a": 2.841, "c": 15.675}, "sites": [["Mn", "4e", 0, 0, 0.1938], ["Ga", "4e", 0, 0, 0.4206]], "relaxed_in": "r²SCAN", "starting_structure": "a calculated one from the Alexandria database"}, "ground_state": {"method": "r²SCAN", "program": "our DFT code", "energy_above_hull_meV_per_atom": 119, "magnetic_order": "antiferromagnetic"}, "notes_on_the_results": {"notes": ["The remaining notes are on the crystal's structure and ground state.", "The crystal lies 119 meV per atom above another structure of this formula, one from the Materials Project in space group P4/mmm."]}, "run_times": {"this_property": ["Our DFT code, r²SCAN single point with Bader charges (4 atoms, 3,456 k-points, spin-polarised): 2.3 min on 4 vCPUs (AMD EPYC)."]}}